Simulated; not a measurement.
{"material": "amorphous Hf₀.₇Al₀.₃O₁.₈₅ on Si", "family": "amorphous insulators on silicon, germanium and other cubic channels", "design": {"channel": "Si", "host": "Hf", "guest": "Al", "share": 0.3, "nitrogen": 0}, "what": "one cell of amorphous Hf₀.₇Al₀.₃O₁.₈₅", "formula": "Al12Hf28O74", "method": "Quenched from the melt with the learned potential PET-MAD, which also gave the vibrations, and relaxed with its cell in r²SCAN (our DFT code). The gap with vibrations is from one snapshot, so its difference from the gap at rest is noisy. A gap is at Γ. It passes over one filled level for every 20 anions, and up to as many empty ones that are spread over fewer than ten atoms. The optical permittivity is from r²SCAN in VASP.", "check_against_measurements": {"summary": "This method failed its check, against internal photoemission from one group on 12 channels and photoemission from seven groups on silicon. Between channels, a change in the insulator's conduction edge over the channel's valence edge was 0.68 eV off (root mean square), where 0.5 was allowed and predicting no change gives 0.70. A change of insulator was 0.69 eV off for electrons, against 0.64, and 0.87 for holes, against 0.92. Without silica, both were about twice as far off as predicting no change. Against internal photoemission, the conduction edges of insulators other than silica lay 0.5 eV too low on silicon, on average, and 0.5 eV too high on germanium. Barriers for holes were 0.7 eV too high on average, and Al₂O₃'s and HfO₂'s on silicon 0.9 to 2.3 eV too high. Nine of the alloy channels weren't compared, SiGe among them. The channel's gap, which the barrier for electrons subtracts, is unchecked, as are the density, the permittivity and the bonds.", "properties": {}}, "caveats": ["By our own rule, a cell is partly crystallised if its cations' strongest Bragg peak is over half a perfect crystal's. Glassy ones have 0.15 to 0.4 of it, and some lie between.", "The hybrid's gaps of these glasses can miss those of real films by about 2 eV either way. Silica's is 9.9 eV against a measured 8.9 (Afanas'ev and Stesmans, 2000)."], "quench_ps": 13.8, "partly_crystallised": false, "density_g_cm3": 7.593, "optical_permittivity_zz": 3.783, "gap_ev": {"r2scan": 4.61, "hse06": 5.711, "dielectric_dependent_pbe0": 6.606, "dielectric_dependent_pbe0_with_vibrations": 6.78}, "cations": {"Al": {"anions_around": 4.833, "median_bond_angstrom": 1.833}, "Hf": {"anions_around": 6.25, "median_bond_angstrom": 2.104}}, "largest_force_left_ev_angstrom": 0.024, "structure_from_learned_potential": {"lattice_angstrom": [[11.251, 0.0, 0.0], [0.0, 11.251, 0.0], [0.0, 0.0, 11.251]], "sites_fractional": [["O", 0.8889, 0.7325, 0.7417], ["O", 0.8011, 0.6511, 0.2578], ["O", 0.5413, 0.6886, 0.4479], ["O", 0.7745, 0.724, 0.9591], ["Hf", 0.4256, 0.987, 0.5782], ["Hf", 0.7316, 0.3502, 0.7419], ["Al", 0.8, 0.8886, 0.9655], ["Hf", 0.4096, 0.3771, 0.8143], ["O", 0.816, 0.0458, 0.0176], ["O", 0.4403, 0.5731, 0.6432], ["O", 0.176, 0.6656, 0.0597], ["Hf", 0.1708, 0.7864, 0.1897], ["O", 0.034, 0.1973, 0.1747], ["O", 0.922, 0.6191, 0.4786], ["O", 0.5617, 0.7908, 0.2532], ["Hf", 0.8457, 0.1165, 0.8579], ["Al", 0.934, 0.6927, 0.9003], ["O", 0.0835, 0.1962, 0.6086], ["O", 0.1377, 0.7607, 0.6189], ["Al", 0.0396, 0.5386, 0.138], ["O", 0.5576, 0.4491, 0.9018], ["Hf", 0.2083, 0.1311, 0.2238], ["O", 0.5596, 0.9471, 0.4651], ["Hf", 0.5286, 0.0915, 0.8444], ["O", 0.1205, 0.4417, 0.016], ["O", 0.0962, 0.833, 0.35], ["Hf", 0.4633, 0.9235, 0.1434], ["O", 0.9789, 0.4518, 0.6439], ["O", 0.9593, 0.8443, 0.9566], ["O", 0.755, 0.1645, 0.2139], ["O", 0.7079, 0.7815, 0.561], ["O", 0.3424, 0.7766, 0.2285], ["O", 0.4254, 0.9493, 0.7635], ["Hf", 0.8525, 0.4425, 0.4981], ["O", 0.3231, 0.8391, 0.5217], ["O", 0.0279, 0.0896, 0.9284], ["O", 0.0268, 0.6728, 0.2297], ["O", 0.5929, 0.0205, 0.2382], ["O", 0.1543, 0.0708, 0.394], ["Hf", 0.6816, 0.7161, 0.1398], ["Hf", 0.072, 0.2641, 0.9947], ["Hf", 0.6954, 0.0652, 0.3792], ["O", 0.882, 0.2453, 0.7396], ["Hf", 0.8988, 0.1717, 0.5636], ["O", 0.3026, 0.716, 0.8014], ["O", 0.353, 0.4612, 0.9892], ["O", 0.9567, 0.0299, 0.7107], ["O", 0.5325, 0.3117, 0.1648], ["Hf", 0.3013, 0.6677, 0.5951], ["O", 0.7641, 0.2951, 0.5675], ["Hf", 0.2725, 0.4325, 0.3694], ["Hf", 0.1188, 0.0891, 0.7589], ["Hf", 0.6552, 0.6026, 0.8921], ["O", 0.334, 0.3028, 0.6586], ["O", 0.1546, 0.456, 0.2337], ["O", 0.2486, 0.4604, 0.7886], ["O", 0.532, 0.1146, 0.6561], ["Hf", 0.0115, 0.6348, 0.646], ["Al", 0.4795, 0.2742, 0.3038], ["O", 0.0647, 0.6278, 0.8247], ["Hf", 0.4453, 0.647, 0.2996], ["Hf", 0.5198, 0.4644, 0.0879], ["O", 0.8973, 0.296, 0.9719], ["Al", 0.077, 0.9455, 0.9752], ["O", 0.8721, 0.1177, 0.3912], ["O", 0.1863, 0.9427, 0.859], ["O", 0.9588, 0.312, 0.4391], ["Hf", 0.1405, 0.9001, 0.506], ["O", 0.7053, 0.8833, 0.0941], ["O", 0.1971, 0.3251, 0.4839], ["O", 0.5514, 0.6553, 0.0303], ["Hf", 0.4845, 0.2645, 0.5595], ["Al", 0.6889, 0.055, 0.1143], ["O", 0.2333, 0.2507, 0.0798], ["O", 0.4162, 0.2152, 0.8765], ["Al", 0.2547, 0.4098, 0.1092], ["O", 0.3166, 0.2614, 0.2888], ["O", 0.7917, 0.4819, 0.8527], ["O", 0.957, 0.8614, 0.5245], ["O", 0.367, 0.134, 0.4949], ["Hf", 0.2194, 0.5926, 0.9042], ["Al", 0.6336, 0.8169, 0.4148], ["Hf", 0.9207, 0.756, 0.3618], ["Al", 0.7633, 0.4989, 0.2272], ["Al", 0.2107, 0.1644, 0.5076], ["Hf", 0.1517, 0.3731, 0.6597], ["O", 0.5603, 0.0429, 0.0143], ["O", 0.5555, 0.3547, 0.6967], ["O", 0.9407, 0.5802, 0.0133], ["O", 0.7682, 0.0397, 0.5679], ["Al", 0.8545, 0.446, 0.0018], ["O", 0.5943, 0.5573, 0.2366], ["O", 0.717, 0.4932, 0.0724], ["Hf", 0.6041, 0.6319, 0.6085], ["O", 0.6819, 0.1961, 0.8412], ["O", 0.7727, 0.8702, 0.3525], ["O", 0.2206, 0.0251, 0.6205], ["O", 0.1309, 0.9452, 0.1194], ["O", 0.603, 0.7029, 0.7661], ["Al", 0.3282, 0.8636, 0.8557], ["O", 0.5781, 0.2, 0.4063], ["O", 0.7648, 0.949, 0.8187], ["O", 0.1732, 0.5429, 0.5888], ["O", 0.3436, 0.0269, 0.2074], ["Hf", 0.8952, 0.2575, 0.2718], ["O", 0.3728, 0.4966, 0.2074], ["O", 0.7684, 0.4024, 0.3454], ["Hf", 0.8233, 0.8873, 0.6494], ["O", 0.7276, 0.5084, 0.6202], ["O", 0.3144, 0.6041, 0.418], ["O", 0.4467, 0.384, 0.4211], ["O", 0.1362, 0.2578, 0.8207], ["O", 0.3828, 0.8694, 0.9983], ["O", 0.9108, 0.4313, 0.1724]]}, "structure_after_r2scan": {"lattice_angstrom": [[11.268, -0.013, 0.005], [-0.013, 11.126, -0.024], [0.005, -0.024, 11.349]], "sites_fractional": [["O", 0.8887, 0.7329, 0.7412], ["O", 0.8008, 0.6499, 0.2611], ["O", 0.5444, 0.6848, 0.4472], ["O", 0.7734, 0.7254, 0.9582], ["Hf", 0.4264, 0.9881, 0.579], ["Hf", 0.7338, 0.3521, 0.7391], ["Al", 0.8001, 0.8903, 0.9661], ["Hf", 0.4097, 0.3769, 0.8144], ["O", 0.8126, 0.0503, 0.0146], ["O", 0.4403, 0.575, 0.6428], ["O", 0.1724, 0.6655, 0.0603], ["Hf", 0.1709, 0.7872, 0.1902], ["O", 0.0329, 0.196, 0.1743], ["O", 0.9248, 0.6207, 0.4785], ["O", 0.5623, 0.7902, 0.254], ["Hf", 0.8456, 0.1186, 0.8572], ["Al", 0.932, 0.6926, 0.8984], ["O", 0.0839, 0.1955, 0.6092], ["O", 0.1376, 0.7621, 0.6196], ["Al", 0.0389, 0.5409, 0.1349], ["O", 0.5552, 0.4501, 0.9038], ["Hf", 0.206, 0.1303, 0.2245], ["O", 0.5587, 0.9468, 0.4647], ["Hf", 0.532, 0.0897, 0.8434], ["O", 0.12, 0.442, 0.0158], ["O", 0.0996, 0.8313, 0.3516], ["Hf", 0.4603, 0.9213, 0.1434], ["O", 0.9781, 0.4513, 0.6423], ["O", 0.9587, 0.8454, 0.9547], ["O", 0.7562, 0.162, 0.2145], ["O", 0.7078, 0.7822, 0.5613], ["O", 0.3425, 0.7729, 0.2276], ["O", 0.4264, 0.9485, 0.7638], ["Hf", 0.855, 0.4433, 0.4958], ["O", 0.3242, 0.839, 0.5218], ["O", 0.0279, 0.089, 0.9276], ["O", 0.0247, 0.6748, 0.2285], ["O", 0.589, 0.0221, 0.2359], ["O", 0.1549, 0.0722, 0.3947], ["Hf", 0.6839, 0.7166, 0.1428], ["Hf", 0.0719, 0.2632, 0.9954], ["Hf", 0.6944, 0.064, 0.3769], ["O", 0.8824, 0.2464, 0.7381], ["Hf", 0.8991, 0.1709, 0.5632], ["O", 0.3018, 0.7156, 0.8017], ["O", 0.3519, 0.4613, 0.99], ["O", 0.9562, 0.029, 0.7109], ["O", 0.5322, 0.3084, 0.166], ["Hf", 0.3011, 0.6679, 0.5948], ["O", 0.766, 0.2959, 0.5661], ["Hf", 0.2705, 0.431, 0.3683], ["Hf", 0.1184, 0.0882, 0.7589], ["Hf", 0.6518, 0.6051, 0.8939], ["O", 0.3345, 0.3027, 0.659], ["O", 0.1541, 0.4574, 0.2322], ["O", 0.2484, 0.4603, 0.79], ["O", 0.5325, 0.1166, 0.656], ["Hf", 0.012, 0.6354, 0.647], ["Al", 0.4793, 0.2726, 0.305], ["O", 0.0636, 0.6278, 0.8245], ["Hf", 0.4465, 0.6448, 0.3009], ["Hf", 0.5192, 0.4616, 0.0884], ["O", 0.8981, 0.2964, 0.9691], ["Al", 0.0779, 0.945, 0.9746], ["O", 0.8706, 0.1173, 0.3916], ["O", 0.1873, 0.9428, 0.8597], ["O", 0.9613, 0.3122, 0.4377], ["Hf", 0.1411, 0.9006, 0.506], ["O", 0.7151, 0.8847, 0.1005], ["O", 0.1982, 0.3254, 0.4857], ["O", 0.5526, 0.6566, 0.0348], ["Hf", 0.4852, 0.2674, 0.5597], ["Al", 0.6878, 0.0543, 0.1143], ["O", 0.2322, 0.2503, 0.0814], ["O", 0.4186, 0.2135, 0.8752], ["Al", 0.2537, 0.4113, 0.1089], ["O", 0.3167, 0.2599, 0.2895], ["O", 0.7892, 0.4839, 0.8535], ["O", 0.9577, 0.8645, 0.5239], ["O", 0.3683, 0.1344, 0.4944], ["Hf", 0.2174, 0.593, 0.9043], ["Al", 0.6337, 0.8155, 0.4165], ["Hf", 0.9217, 0.7574, 0.3624], ["Al", 0.7619, 0.4967, 0.227], ["Al", 0.2122, 0.1642, 0.5091], ["Hf", 0.152, 0.3729, 0.6608], ["O", 0.5616, 0.0371, 0.0118], ["O", 0.5563, 0.3587, 0.6964], ["O", 0.9397, 0.5813, 0.0119], ["O", 0.7682, 0.0401, 0.5685], ["Al", 0.8534, 0.4465, 0.0013], ["O", 0.5955, 0.5539, 0.2369], ["O", 0.7165, 0.4917, 0.0731], ["Hf", 0.6051, 0.6321, 0.6089], ["O", 0.6823, 0.1984, 0.8388], ["O", 0.7711, 0.8707, 0.3541], ["O", 0.2222, 0.0267, 0.6205], ["O", 0.1282, 0.9457, 0.119], ["O", 0.6034, 0.7029, 0.766], ["Al", 0.3288, 0.864, 0.8559], ["O", 0.5784, 0.2008, 0.4073], ["O", 0.7635, 0.9487, 0.8186], ["O", 0.1729, 0.5429, 0.5916], ["O", 0.3389, 0.0231, 0.2059], ["Hf", 0.896, 0.2566, 0.2728], ["O", 0.3728, 0.4955, 0.2065], ["O", 0.771, 0.4003, 0.3445], ["Hf", 0.8235, 0.8885, 0.6502], ["O", 0.7299, 0.5103, 0.6177], ["O", 0.3147, 0.6028, 0.4188], ["O", 0.4458, 0.3853, 0.4195], ["O", 0.1359, 0.2574, 0.8215], ["O", 0.38, 0.8674, 0.9985], ["O", 0.91, 0.4309, 0.1701]]}, "run_times": ["r²SCAN and HSE06 on the channel's crystal in our DFT code (8 atoms): 26 s on 16 vCPUs (Intel Xeon).", "melt, quench and vibrations of the glass with PET-MAD, 6 runs (114 atoms): 2,317 to 2,909 s each on 4 vCPUs (AMD EPYC).", "r²SCAN relaxation of the glass in our DFT code, 6 runs (114 atoms): 196 to 564 s each on 16 vCPUs (AMD EPYC, Intel Xeon).", "levels of the glass in our DFT code, once with HSE06 and twice with dielectric-dependent PBE0, 6 runs (114 atoms): 466 to 752 s each on 16 vCPUs (AMD EPYC).", "melt and quench of the insulator on the channel with PET-MAD, 10 runs (218 atoms): 1,031 to 1,303 s each on 16 vCPUs (AMD EPYC).", "r²SCAN relaxation of the stack in our DFT code, 10 runs (218 atoms): 141 to 292 s each on 16 vCPUs (AMD EPYC, Intel Xeon)."]}